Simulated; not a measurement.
{"formula": "Sr2RhPtZn6", "space_group": "Fm-3m", "property": "relaxed structure and formation energy", "method": {"name": "r²SCAN", "program": "dft", "known_error": "On alloys and other crystals with few anions or none in our tests, it missed measured formation enthalpies by 0.05 eV per atom and volumes by 1.5% on average. Its competing phases and elements may have used any of our builds. Put on one zero, their energies agreed within 0.13 meV per atom in nine of ten, but about one magnetic run in fifty ended in another state."}, "notes": ["A learned potential took the relaxation's first steps, and DFT finished it. No distortion of lower symmetry was looked for, except any that an order of spins or orbitals brings, so the crystal may be unstable against one.", "The values with spin–orbit coupling rest on a further run, with no atom moved. All the others leave it out.", "The hull is built from a list of measured and predicted phases of these elements, in the same method. Most of those were relaxed by a learned potential and then loosely by DFT, which in a few left the potential's cell as it was.", "In our tests the cohesive energies of 22 transition metals missed by 0.4 eV per atom on average, and a compound carries its elements' errors in proportion.", "The states at the Fermi level are averaged over about 0.1 eV.", "The formation energy is relative to fcc Sr (ferromagnetic in r²SCAN, unlike the real metal; the moments lower that metal by about 8 meV per Sr atom), fcc Rh, fcc Pt and hcp Zn.", "Our list of phases has no other structure of this formula, so none was compared."], "structure": {"cell": {"a": 9.614}, "sites": [["Sr", "8c", 0.25, 0.25, 0.25], ["Rh", "4a", 0, 0, 0], ["Pt", "4b", 0.5, 0.5, 0.5], ["Zn", "24e", 0.2477, 0, 0]], "relaxed_in": "r²SCAN", "before_relaxation": {"source": "a calculated one from the Alexandria database", "space_group": "Fm-3m", "cell": {"a": 9.731}, "sites": [["Sr", "8c", 0.25, 0.25, 0.25], ["Rh", "4a", 0, 0, 0], ["Pt", "4b", 0.5, 0.5, 0.5], ["Zn", "24e", 0.2479, 0, 0]]}}, "values": {"formation_energy_eV_per_atom": -0.4, "energy_above_hull_meV_per_atom": 72, "cohesive_energy_eV_per_atom": 2.75, "band_gap_eV": 0.0, "states_at_fermi_level_per_eV_per_atom": 0.29, "unenhanced_sommerfeld_coefficient_mJ_per_K2_per_mol_of_atoms": 0.67, "density_g_per_cm3": 6.47, "volume_Å3_per_atom": 22.21, "magnetic_order": "none", "formation_energy_with_spin_orbit_eV_per_atom": -0.397, "band_gap_with_spin_orbit_eV": 0.0, "states_at_fermi_level_with_spin_orbit_per_eV_per_atom": 0.28, "dimensions_of_bonding": 3, "is_polar": false, "nearest_neighbours_Å": {"Rh–Zn": 2.38, "Pt–Zn": 2.43, "Sr–Zn": 3.4}, "neighbours": {"Sr": "12 Zn at 3.40 Å [cuboctahedron]", "Rh": "6 Zn at 2.38 Å [octahedron]", "Pt": "6 Zn at 2.43 Å [octahedron]", "Zn": "1 Rh at 2.38 Å, 1 Pt at 2.43 Å (Rh–Zn–Pt 180°), 8 Zn (4 at 3.37 and 4 at 3.43 Å) and 4 Sr at 3.40 Å"}, "lowest_mixture_of_other_formulas": [{"formula": "SrZn5", "space_group": "Pnma", "share_of_atoms": 0.386, "formation_energy_eV_per_atom": -0.26, "structure_is_from": "the Materials Project"}, {"formula": "SrPtZn", "space_group": "P6_3/mmc", "share_of_atoms": 0.3, "formation_energy_eV_per_atom": -0.778, "structure_is_from": "Alexandria"}, {"formula": "SrRh2Zn3", "space_group": "Cmcm", "share_of_atoms": 0.214, "formation_energy_eV_per_atom": -0.454, "structure_is_from": "Alexandria"}, {"formula": "Rh2Zn5", "space_group": "Pbam", "share_of_atoms": 0.1, "formation_energy_eV_per_atom": -0.411, "structure_is_by_analogy": true}], "energy_above_that_mixture_meV_per_atom": 72}, "notes_on_the_results": {"notes": ["No lower state came from starting with parallel spins."]}, "run_times": {"relaxation_and_ground_state": ["The learned potential PET-MAD, first guess at the structure, which DFT may not use (10 atoms): 11 s on 4 vCPUs (Intel Xeon).", "r²SCAN single point, 5 runs (10 atoms): from 6 s (6×6×6 k-mesh, light settings) to 9 s (6×6×6 k-mesh, spin-polarised, light settings) on 4 vCPUs, summing to 41 s.", "r²SCAN relaxation (10 atoms, 6×6×6 k-mesh, 4 steps): 11 s on 4 vCPUs (AMD EPYC).", "r²SCAN single point with band energies (10 atoms, 6×6×6 k-mesh, bands at 45 k-points): 17 s on 4 vCPUs (Intel Xeon).", "r²SCAN single point with density of states (10 atoms, 5×5×5 k-mesh, 10×10×10 k-mesh for the density of states): 14 s on 4 vCPUs (Intel Xeon).", "r²SCAN+SOC single point with density of states (10 atoms, 5×5×5 k-mesh, 10×10×10 k-mesh for the density of states): 15 s on 16 vCPUs (AMD EPYC).", "Together these used 10 vCPU-minutes."]}}